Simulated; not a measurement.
{"reaction": "ZrCp2Cl2 + NH3 → ZrCp2Cl(NH2) + HCl", "what": "Exchange of Cl in dichlorobis(cyclopentadienyl)zirconium with NH3, in the gas", "ligands": {"Cp": "cyclopentadienyl", "NH2": "amido"}, "about": "Each species is calculated as one uncharged molecule in vacuum, in its lowest form found, whatever its form in a real solid, liquid or vapour. Molecules are chosen to fill series, and some have never been made.", "series": ["Exchange of Cl in MCp2Cl2 with NH3, in the gas", "Exchange of Cl in ZrCp2Cl2 with a co-reactant, in the gas"], "method": {"program": "The DFT code, in Gaussian basis sets, with all electrons and scalar relativity (X2C).", "structures": "Shapes, conformers and spins were searched with the learned potential OrbMol-v2. The lowest few of each spin were then relaxed in PBE0-D3(BJ), which also gave the harmonic vibrations. That used x2c-TZVPPall on C and H, and the energies' basis on other atoms.", "energies": "Single points on those structures, each with a search for lower electronic states, in x2c-TZVPPall (quadruple zeta from K on) with added diffuse functions, and with no counterpoise correction. Open shells are unrestricted, and so is a singlet where that lowers it. Each species has the spin that is lowest in ωB97M-V, which is the main method. ωB97M(2) is a double hybrid.", "CCSD(T)": "On restricted Hartree–Fock orbitals, in x2c-TZVPPall, plus MP2's change on going to x2c-QZVPPall with added diffuse functions. Hf to Hg instead have cc-pwCVTZ-PP and cc-pwCVQZ-PP, with core potentials. The valence is correlated, with any shells just under it, and the rest is frozen. It isn't extrapolated to a complete basis.", "thermal_terms": "An ideal gas at 1 bar, of rigid rotors with PBE0-D3(BJ)'s unscaled harmonic vibrations. The entropy of modes under about 100 cm⁻¹ is damped by Grimme's formula. Only one conformer counts, so entropies and free energies of floppy molecules are rough. All the methods share these terms, and the spin–orbit shift.", "charges_and_bond_orders": "Intrinsic charges and spin populations come from the DFT code's own form of intrinsic atomic orbitals, and bond orders are Wiberg–Mayer indices in similar orbitals.", "spin_orbit_coupling": "Its shift is that of self-consistent two-component PBE0, in a triple-zeta basis with spin–orbit core potentials on heavy atoms. A light degenerate radical has its first-order lowering instead, and a free F, Cl or Br atom has its hydride's shift plus that lowering (an atom's from the DFT code's built-in PBE atom)."}, "check_against_measurements": "This reaction counts as unchecked, as the check had too few cases like it. On 30 measured exchange enthalpies (nearly all the mean, per ligand, of replacing all of a centre's halides, methyls or hydrides with HF or water), ωB97M-V is off by a mean of 5 kJ/mol (11%), and passes the marks that were set beforehand.", "check_of_the_search": "Of 139 random reactions that were searched again, with 2.5 times the effort and other random starts, 0 of 263 species and 2 of 32 saddles came out over 4 kJ/mol lower. The largest fall in a barrier was 41 kJ/mol (13%). The reaction enthalpies moved by a mean of 0.1 kJ/mol (0.04%). That leaves out 1 whose repeat hadn't ended.", "products_less_reactants": {"enthalpy_at_298_K_kJ_per_mol": {"ωB97M-V": 96.8, "PBE0-D3(BJ)": 100.3, "r²SCAN-D4": 97.3, "ωB97M(2)": 98.0, "CCSD(T)": 94.9}, "agreement": "The 5 values agree on its sign. They span 5 kJ/mol, or 6% of ωB97M-V's.", "its_parts_kJ_per_mol": {"ωB97M-V electronic energy": 107.2, "spin–orbit shift": 0.0, "PBE0-D3(BJ) zero-point energy": -10.2, "heating to 298 K": -0.2}, "PBE0-D3(BJ)_entropy_at_298_K_J_per_mol_K": 2, "ωB97M-V_Gibbs_energy_at_1_bar_kJ_per_mol": {"298 K": 96, "500 K": 95, "700 K": 93}, "D3(BJ)_dispersion's_part_of_PBE0's_value_kJ_per_mol": 1.4}, "barrier": {"path": "One step, in the reactant's spin, in which one molecule of the co-reactant binds to the centre, and passes a hydrogen to the leaving ligand's donor atom. No other mechanism was searched, and one may be faster. Any complex of the two reactants isn't calculated here. Where a Lewis acid meets a base such as NH3 or H2O, the barrier from their complex can be higher by 100 kJ/mol or more.", "no_result": "The learned potential OrbMol-v2 found a saddle point, but neither PBE0-D3(BJ) nor ωB97M-V gave one from it that joins these reactants and products. That doesn't show that there is none."}, "species": [{"species": "ZrCp2Cl2", "name": "dichlorobis(cyclopentadienyl)zirconium", "formula": "C10H10Cl2Zr", "spin": "singlet", "starts_relaxed": {"by the learned potential": 32, "by DFT, until clearly higher": 1}, "in_PBE0-D3(BJ)": {"bonds_to_the_centre": [{"ligand": "Cp", "count": 2, "binds": "by 5 of its 5 possible donor atoms", "distances_Å": {"Zr–C": [2.493, 2.501, 2.518, 2.531, 2.534]}, "sum_of_those_bonds'_orders": 1.29, "ligand's_intrinsic_charge_e": -0.2}, {"ligand": "Cl", "count": 2, "distances_Å": {"Zr–Cl": 2.417}, "bond_order": 0.85, "relaxed_force_constant_N_per_m": 170, "ligand's_intrinsic_charge_e": -0.42}], "angles_degrees": {"Cl–Zr–Cl": [100], "Cl–Zr–Cp": [105, 107], "Cp–Zr–Cp": [129]}, "centre's_charge_e": {"intrinsic": 1.25, "Bader": 2.18}, "dipole_moment_D": 4.56, "highest_filled_level_eV": -6.99, "orbital_gap_eV": 5.2, "zero_point_energy_kJ_per_mol": 452.9, "entropy_at_298_K_J_per_mol_K": 470, "strongest_harmonic_infrared_bands_[cm⁻¹,km/mol]": [[285, 21], [354, 81], [362, 37], [831, 336], [1043, 28]], "atoms_Å": "Zr 0.000 0.000 0.000; C -2.323 0.314 -0.920; C -2.142 -1.066 -0.729; C -1.140 -1.504 -1.630; C -0.732 -0.391 -2.394; C -1.444 0.733 -1.945; H -2.987 0.953 -0.359; H -2.672 -1.684 -0.021; H -0.772 -2.513 -1.734; H 0.037 -0.392 -3.148; H -1.317 1.747 -2.290; C 1.544 -0.577 1.920; C 0.311 -0.244 2.502; C -0.642 -1.199 2.090; C 0.023 -2.151 1.279; C 1.369 -1.762 1.169; H 2.458 -0.009 1.996; H 0.111 0.625 3.107; H -1.684 -1.214 2.369; H -0.425 -3.021 0.825; H 2.130 -2.257 0.587; Cl 2.079 0.301 -1.195; Cl -0.395 2.260 0.760"}}, {"species": "NH3", "name": "ammonia", "formula": "H3N", "smiles": "N", "spin": "singlet"}, {"species": "ZrCp2Cl(NH2)", "name": "amidochlorobis(cyclopentadienyl)zirconium", "formula": "C10H12ClNZr", "spin": "singlet", "starts_relaxed": {"by the learned potential": 32, "by DFT, until clearly higher": 1}, "in_PBE0-D3(BJ)": {"bonds_to_the_centre": [{"ligand": "Cp", "count": 1, "binds": "by 5 of its 5 possible donor atoms", "distances_Å": {"Zr–C": [2.506, 2.51, 2.527, 2.536, 2.543]}, "sum_of_those_bonds'_orders": 1.23, "ligand's_intrinsic_charge_e": -0.26}, {"ligand": "Cp", "count": 1, "binds": "by 5 of its 5 possible donor atoms", "distances_Å": {"Zr–C": [2.512, 2.521, 2.53, 2.539, 2.544]}, "sum_of_those_bonds'_orders": 1.21, "ligand's_intrinsic_charge_e": -0.26}, {"ligand": "Cl", "count": 1, "distances_Å": {"Zr–Cl": 2.452}, "bond_order": 0.77, "relaxed_force_constant_N_per_m": 152, "ligand's_intrinsic_charge_e": -0.48}, {"ligand": "NH2", "count": 1, "distances_Å": {"Zr–N": 2.049}, "bond_order": 1.07, "relaxed_force_constant_N_per_m": 284, "ligand's_intrinsic_charge_e": -0.29}], "angles_degrees": {"Cl–Zr–Cp": [105, 106], "Cl–Zr–N": [102], "Cp–Zr–Cp": [131], "Cp–Zr–N": [104, 106]}, "centre's_charge_e": {"intrinsic": 1.29, "Bader": 2.21}, "dipole_moment_D": 3.75, "highest_filled_level_eV": -6.64, "orbital_gap_eV": 5.84, "zero_point_energy_kJ_per_mol": 515.4, "entropy_at_298_K_J_per_mol_K": 477, "strongest_harmonic_infrared_bands_[cm⁻¹,km/mol]": [[342, 54], [458, 126], [598, 83], [822, 341], [1552, 59]], "atoms_Å": "Zr 0.000 0.000 0.000; C 2.050 1.447 -0.298; C 1.908 1.214 1.081; C 0.726 1.866 1.514; C 0.154 2.506 0.400; C 0.957 2.234 -0.723; H 2.841 1.063 -0.923; H 2.584 0.647 1.702; H 0.337 1.877 2.520; H -0.773 3.055 0.395; H 0.760 2.564 -1.731; C -1.159 -1.484 1.690; C 0.150 -1.289 2.161; C 1.040 -1.912 1.254; C 0.266 -2.518 0.242; C -1.086 -2.241 0.497; H -2.061 -1.092 2.131; H 0.430 -0.748 3.052; H 2.115 -1.943 1.332; H 0.658 -3.068 -0.598; H -1.926 -2.523 -0.118; Cl -2.318 0.709 -0.365; N 0.571 -0.551 -1.889; H 0.401 -1.447 -2.320; H 0.997 0.057 -2.571"}}, {"species": "HCl", "name": "hydrogen chloride", "formula": "HCl", "smiles": "Cl", "spin": "singlet"}], "run_times": ["search over shapes, conformers and spins, with the learned potential OrbMol-v2, 4 runs (2 to 25 atoms): 9 to 182 s each on 4 vCPUs (AMD EPYC).", "PBE0-D3(BJ) relaxations and vibrations, in the DFT code, 2 runs (23 to 25 atoms): 278 to 294 s each on 16 vCPUs (AMD EPYC).", "single points in four functionals, with PBE0's charges and bond orders, in the DFT code, 2 runs (23 to 25 atoms): 167 to 169 s each on 16 vCPUs (AMD EPYC).", "PBE0-D3(BJ) relaxations and vibrations, in the DFT code, 2 runs (2 to 4 atoms): 4 to 7 s each on 4 vCPUs (AMD EPYC).", "single points in four functionals, with PBE0's charges and bond orders, in the DFT code, 2 runs (2 to 4 atoms): 8 to 15 s each on 4 vCPUs (AMD EPYC).", "PBE0 single points without and with spin–orbit coupling, in the DFT code, 2 runs (23 to 25 atoms): 49 to 67 s each on 8 vCPUs (AMD EPYC).", "CCSD(T) in a triple-zeta basis, and MP2 in a quadruple-zeta one, in the DFT code (23 atoms): 44 s on one H200.", "PBE0 single points without and with spin–orbit coupling, in the DFT code, 2 runs (2 to 4 atoms): 3 s each on 4 vCPUs (AMD EPYC).", "CCSD(T) in a triple-zeta basis, and MP2 in a quadruple-zeta one, in the DFT code, 2 runs (2 to 4 atoms): 3 s each on 4 vCPUs (AMD EPYC).", "CCSD(T) in a triple-zeta basis, and MP2 in a quadruple-zeta one, in the DFT code (25 atoms): 54 s on one H100.", "search for the saddle point, with the learned potential OrbMol-v2 (27 atoms): 1,882 s on 4 vCPUs (AMD EPYC).", "PBE0-D3(BJ) saddle search and vibrations, in the DFT code (27 atoms): 580 s on 16 vCPUs (AMD EPYC).", "ωB97M-V saddle search, relaxations and vibrations, in the DFT code (27 atoms): 522 s on 32 vCPUs (AMD EPYC)."]}